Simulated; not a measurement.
{"formula": "Rb4Y3PuSe8", "space_group": "R-3m", "property": "orbital make-up of the electronic states", "method": {"name": "r²SCAN+rVV10, with Löwdin's projections of the states", "program": "our DFT code", "known_error": "In our tests on 61 crystals, our DFT code and VASP agreed within 0.05 eV on a centre and 1 point on a share nine times in ten, but another choice of orbitals often changes a share by 10 to 60% of itself, and typically moves a centre by 0.1 eV, or by 0.3 for an early metal's d and 0.7 for a metal's p."}, "notes": ["Our DFT code projects the states on free atoms' orbitals, made orthogonal by Löwdin's method, and our own script averages over energy, so counts and shares are approximate.", "A shell's centre is the mean energy of the middle 80% of its filled states, over all its element's atoms, and its marks are the means around their 10% and 90% points. Its count includes its share of the bonds, so a formally empty shell has one too.", "Energies are from the valence-band top, and states are counted down to −12 eV, or −17 for Rb 4p, Y 4d, Pu 6d and Se 4p. A shell may have gaps between its marks, so its centre is a mean and needn't be a level. Weight in a distant band can pull a mark far out, and the centre too.", "In reality the 5f states of Pu are much changed by spin–orbit coupling and by correlation, which are left out, so their figures are only a rough guide.", "The shares of the highest filled and the lowest empty state are means over any states that are degenerate with them. Those within 0.3 eV can differ, since a flatter band nearby can outweigh that state.", "The rest of the states lies in shells that aren't named, such as most elements' outer s, or in no orbital, as between the atoms. Most metals' empty p shells aren't projected on, so their neighbours' counts and shares take in part of that weight.", "The d shells of Y and Pu are wide enough to take in part of the neighbours' states, so their weight in the filled states can be too high.", "These states are calculated without spin–orbit coupling, which would split Rb 4p and Se 4p.", "The remaining notes are on the crystal's structure and ground state.", "A partly filled 5f shell has several states in r²SCAN, and a calculation can end in one that is up to 0.1 eV per atom above the lowest, with another gap and another ranking of the magnetic orders.", "r²SCAN puts the filled 5f levels of plutonium too high and the empty ones too low, so the real gap may be much wider than r²SCAN's.", "With spin–orbit coupling a gap in r²SCAN+rVV10 is usually too narrow, so it needn't be nearer the real one than the gap without.", "r²SCAN+rVV10 can choose the wrong magnetic order, or give one to a crystal that really has none."], "caution": "The crystal's structure or ground state is in some doubt; see the notes after the results.", "values": {"filled_shells": {"Rb 4p": {"electrons_per_atom": 6.0, "centre_eV": -11.34, "lower_mark_eV": -11.8, "upper_mark_eV": -11.1}, "Y 4d": {"electrons_per_atom": 1.7, "centre_eV": null, "lower_mark_eV": null, "upper_mark_eV": -2.0}, "Pu 6d": {"electrons_per_atom": 2.0, "centre_eV": null, "lower_mark_eV": null, "upper_mark_eV": -2.1}, "Pu 5f": {"electrons_per_atom": 5.3, "centre_eV": -0.58, "lower_mark_eV": -1.9, "upper_mark_eV": -0.1}, "Se 4p": {"electrons_per_atom": 4.9, "centre_eV": -2.37, "lower_mark_eV": -3.5, "upper_mark_eV": -1.5}}, "shares_within_0.3_eV_of_the_valence_band_top_percent": {"Pu 5f": 91, "Se 4p": 7, "Y 4d": 1, "the rest": 1}, "shares_within_0.3_eV_of_the_conduction_band_bottom_percent": {"Pu 5f": 87, "Se 4p": 7, "Y 4d": 3, "the rest": 3}, "shares_of_the_highest_filled_state_percent": {"Pu 5f": 64, "Se 4p": 35, "the rest": 1}, "shares_of_the_lowest_empty_state_percent": {"Pu 5f": 91, "Y 4d": 5, "Se 4p": 2, "the rest": 2}, "other_spins_edge_below_the_valence_band_top_eV": 0.95, "other_spins_edge_above_the_conduction_band_bottom_eV": 0.55, "top_and_bottom_have_opposite_spins": false}, "structure": {"cell": {"a": 8.463, "c": 23.649}, "sites": [["Rb", "3a", 0, 0, 0], ["Rb", "9e", 0.5, 0, 0], ["Y", "9d", 0.5, 0, 0.5], ["Pu", "3b", 0, 0, 0.5], ["Se", "6c", 0, 0, 0.2325], ["Se", "18h", 0.1642, 0.8358, 0.1006]], "relaxed_in": "r²SCAN+rVV10", "starting_structure": "a calculated one from the Alexandria database"}, "ground_state": {"method": "r²SCAN+rVV10", "program": "our DFT code", "energy_above_hull_meV_per_atom": 0, "magnetic_order": "ferromagnetic", "kind_of_order_is_decided_in_this_method": false}, "notes_on_the_results": {"notes": ["Part of Y 4d lies far down, among the s bands, which pull its lower mark down to −11.2 eV, and can pull its centre too, which comes out at −3.35 eV, so neither is given as a value.", "Part of Pu 6d lies far down, among the s bands, which pull its lower mark down to −12.6 eV, and can pull its centre too, which comes out at −4.48 eV, so neither is given as a value.", "The highest energy at which Rb 4p holds most of the states is −10.91 eV, and the next band begins 6.80 eV above that.", "The remaining notes are on the crystal's structure and ground state.", "The ground state's moments on plutonium are the spins alone, without the orbital moments that spin–orbit coupling brings. The real moments on plutonium, and their order, may be quite different, or they may vanish.", "The magnetic order is undecided, since the lowest states are too close to rank with confidence."]}, "run_times": {"this_property": ["Our DFT code, r²SCAN+rVV10 single point with density of states (32 atoms, 48 k-points, 210-point k-mesh for the density of states, spin-polarised): 13 min on 16 vCPUs (Intel Xeon)."]}}